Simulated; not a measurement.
{"formula": "Sr6As3F", "space_group": "Cmc2_1", "property": "Bader charges", "method": {"name": "r²SCAN+rVV10, with Bader's analysis of the density", "program": "our DFT code", "known_error": "In our tests on over 100 crystals, our DFT code's and VASP's mean charges of an element differed by 0.01 e in the median, and by about 0.3 e at most, in perchlorates, where our DFT code's match a calculation with all the electrons."}, "notes": ["Sites are numbered by element in the order of the structure's list, and are given only where an element's atoms differ by 0.05 e or more.", "A Bader charge is not an oxidation state: in a salt it's usually smaller, and in an alloy it also counts how the atoms share the space.", "Our own script averages the atoms' charges, and gives any maximum of the density on a bond between two like atoms of a non-metal or metalloid to those atoms.", "Electrons between the atoms, as in an electride, count as an atom's unless the density has a maximum there.", "The remaining notes are on the crystal's structure and ground state.", "r²SCAN+rVV10 can give a metal moments that are too large, or that the real one lacks, and can choose the wrong order."], "caution": "The crystal's structure or ground state is in some doubt; see the notes after the results.", "structure": {"cell": {"a": 12.051, "b": 15.012, "c": 7.275}, "sites": [["Sr", "4a", 0, 0.0427, 0], ["Sr", "4a", 0, 0.2213, 0.4839], ["Sr", "8b", 0.1593, 0.2687, 0.9783], ["Sr", "8b", 0.1626, 0.4783, 0.4718], ["As", "4a", 0, 0.3875, 0.7532], ["As", "8b", 0.1752, 0.107, 0.6952], ["F", "4a", 0, 0.1937, 0.135]], "relaxed_in": "r²SCAN+rVV10", "starting_structure": "a calculated one from the Alexandria database"}, "values": {"mean_charges_e": {"Sr": 1.31, "As": -2.29, "F": -0.96}, "charges_of_unlike_sites_e": {"Sr1": 1.4, "Sr2": 1.3, "Sr3": 1.26, "Sr4": 1.31, "As1": -2.39, "As2": -2.25}, "mean_basin_volumes_Å3": {"Sr": 24.8, "As": 54.1, "F": 18.2}}, "ground_state": {"method": "r²SCAN+rVV10", "program": "our DFT code", "energy_above_hull_meV_per_atom": 113, "magnetic_order": "ferromagnetic", "kind_of_order_is_decided_in_this_method": false}, "notes_on_the_results": {"notes": ["The remaining notes are on the crystal's structure and ground state.", "The magnetic order is undecided, since the lowest states are too close to rank with confidence."]}, "run_times": {"this_property": ["Our DFT code, r²SCAN+rVV10 single point with Bader charges (20 atoms, 128 k-points, spin-polarised): 4.9 min on 16 vCPUs (Intel Xeon)."]}}